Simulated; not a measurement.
{"formula": "Rb3LiPu2O6", "space_group": "C2/m", "property": "effective masses", "method": {"name": "r²SCAN without spin–orbit coupling or phonons, as the bare bands' conductivity masses, averaged over each edge's carriers at 300 K", "program": "The DFT code and BoltzTraP2 26.3.1", "known_error": "We have no test on magnets or on bands as narrow as its electrons', whose masses depend strongly on the functional, and whose real carriers often hop as small polarons."}, "notes": ["A carrier's mass is the harmonic mean over directions.", "The distance to the next band is the least at one k-point, among the states within 0.1 eV of the edge.", "A density-of-states mass is that of one band with both spins which would hold as many carriers.", "The moments are held in their order, which a real crystal may have lost at 300 K. Another order, even of nearly the same energy, can halve or double a heavy mass.", "Values are capped at 50 mₑ. A heavier mass is only rough, and the interpolation's noise can make it far too light.", "In reality an actinide's 5f bands are much changed by spin–orbit coupling and by correlation, which are left out, so the figures for any edge that is made of them are only a rough guide.", "Coordinates of k are in the reciprocal axes of the conventional cell.", "The remaining notes are on the crystal's structure and ground state.", "A partly filled 5f shell has several states in r²SCAN, and a calculation can end in one that is up to 0.1 eV per atom above the lowest, with another gap and another ranking of the magnetic orders.", "r²SCAN puts the filled 5f levels of plutonium too high and the empty ones too low, so the real gap may be much wider than r²SCAN's, as it was by 1.5 to 2 eV in our tests of three dioxides.", "r²SCAN can choose the wrong magnetic order, or give one to a crystal that really has none."], "caution": "Some of these results are doubtful; see the notes after them.", "values": {"electron_mass_mₑ": 13, "electron_masses_by_direction_mₑ": {"along a": 4.5, "along b": "over 50", "normal to the ab plane": "over 50"}, "electron_density_of_states_mass_mₑ": 13, "effective_density_of_conduction_states_at_300_K_per_cm3": 1.1e+21, "conduction_bottom_at": "zone-boundary point k = (0, 0, 0.5)", "distance_to_the_next_conduction_band_of_its_spin_eV": 0.07, "distance_to_the_conduction_bottom_of_the_other_spin_eV": 1.15, "hole_mass_mₑ": 2.5, "hole_masses_by_direction_mₑ": {"along b": 1.0, "at 5° from a": 5.0, "at 5° from the normal to the ab plane": 28}, "hole_density_of_states_mass_mₑ": 2.4, "effective_density_of_valence_states_at_300_K_per_cm3": 9.5e+19, "valence_top_at": "zone-boundary point k = (0, 1, 0)", "distance_to_the_next_valence_band_of_its_spin_eV": 0.24, "distance_to_the_valence_top_of_the_other_spin_eV": 2.25}, "structure": {"cell": {"a": 5.977, "b": 10.633, "c": 6.737, "beta": 106.69}, "sites": [["Rb", "2a", 0, 0, 0], ["Rb", "4g", 0, 0.3444, 0], ["Li", "2d", 0, 0.5, 0.5], ["Pu", "4h", 0, 0.1657, 0.5], ["O", "4i", 0.2033, 0, 0.6722], ["O", "8j", 0.2433, 0.3171, 0.683]], "relaxed_in": "r²SCAN", "starting_structure": "a calculated one from the Alexandria database"}, "ground_state": {"method": "r²SCAN", "program": "dft", "energy_above_hull_meV_per_atom": 43, "magnetic_order": "ferromagnetic", "kind_of_order_is_decided_in_this_method": false}, "notes_on_the_results": {"notes": ["Electrons, whose edge lies at the zone-boundary point k = (0, 0, 0.5): 4.53 mₑ along a, 150 along b and 180 normal to the ab plane, with a harmonic mean of 12.9. Their density-of-states mass, that of one band with both spins which would hold as many carriers as all their valleys do, is 12.7 mₑ. At the edge's own wavevector, the next band of its spin lies 0.10 eV higher. Among the states within 0.1 eV of the edge, that vertical distance falls to about 0.07 eV. The other spin's edge lies about 1.15 eV higher.", "HSE06 puts the conduction bottom at Γ, so the electrons' masses may differ from these.", "The gap of these bands, 0.77 eV, is well under HSE06's, 2.63, so their edges may be other states than the real ones, or have other shapes.", "The remaining notes are on the crystal's structure and ground state.", "The ground state's moments on plutonium are the spins alone, without the orbital moments that spin–orbit coupling brings. The real moments on plutonium, and their order, may be quite different, or they may vanish.", "The magnetic order is undecided, since the lowest states are too close to rank with confidence."]}, "run_times": {"this_property": ["r²SCAN single point with band energies, 6 runs (12 atoms, 240 k-points, spin-polarised): from 52 s (bands at 1 k-point) to 82 s (bands at 320 k-points) on 16 vCPUs (Intel Xeon), summing to 6.6 min.", "BoltzTraP2, band interpolation and Boltzmann transport (12 atoms, 7 bands, 589 irreducible k-points): 11 s on 4 vCPUs (AMD EPYC).", "Together these used 1.8 vCPU-hours."]}}